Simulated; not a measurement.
{"molecule": "MoBr2(CO)3", "what": "How dibromotricarbonylmolybdenum ionises, takes up an electron and breaks into ions, in the gas", "formula": "C3Br2MoO3", "ligands": {"CO": "carbonyl"}, "about": "Each species is calculated as one molecule in vacuum, in its lowest form found. Molecules are chosen to fill series, and some have never been made.", "series": ["The ions of MBr2(CO)3, in the gas", "The ions of MoBrₙ(CO)3, in the gas", "The ions of MoBr2(CO)ₙ, in the gas", "Ions by the loss of Br from MBr2(CO)3, in the gas", "Ions by the loss of Br from MoBr2(CO)ₙ, in the gas", "Ions by the loss of CO from MBr2(CO)3, in the gas", "Ions by the loss of CO from MoBrₙ(CO)3, in the gas", "Ions by the loss of CO from MoBr2(CO)ₙ, in the gas"], "method": {"program": "PySCF 2.15.1, with density fitting. Our own code converges most of its orbitals, by direct minimisation, moves the atoms, and does some of its sums in a faster order.", "structures": "Relaxed in ωB97X-D3(BJ) and def2-TZVP (def2-SVP on C and H past 12 atoms), with core potentials beyond Kr, and with diffuse s and p functions for an anion. Differences of its forces gave the harmonic vibrations. Hirshfeld's charges and spins rest on spherical, spin-restricted Hartree–Fock atoms in their ground configurations, with fractional fillings.", "search": "A neutral's shapes, conformers and spins were searched with the learned potential OrbMol-v2, and then with DFT. Each ion was relaxed in its likely spins, first in def2-SVP, from the neutral's structure, from forms that the potential proposed and, with up to 8 atoms, from stretched and bent ones. It's the lowest form that any start reached, even if its bonds changed. Other isomers weren't searched for, and may lie lower.", "energies": "Differences of single points on those structures, with all electrons and scalar relativity (X2C), in x2c-TZVPPall with diffuse s, p and d functions (on H, x2c-TZVPall with a diffuse s). Each electronic state is the lowest found in ωB97X-D3(BJ), and the other methods start from it. Open shells are unrestricted, and so is a singlet where that was found to lower it. The main method is ωB97M-V, whose VV10 term is added after convergence, and B2GP-PLYP is a double hybrid. Each species has the spin that is lowest in ωB97M-V, unless all three other functionals put another lower. PBE0, and r²SCAN more so, tend to spread a hole or an extra electron too widely, which makes such ions too stable. An anion counts only if it holds its electron, in ωB97M-V and at its own structure, since the energy of one that doesn't depends on the basis.", "shared_terms": "Every method's value includes the same spin–orbit shift, from two-component X2C with Boettger's screening, in a split-valence basis, with 30% exact and 70% non-collinear Slater exchange, whose spin part is scaled where a transition metal's spin would otherwise change. In tests that scaling itself lowered a state by up to 0.14 eV (2% of an ionisation energy), and which states had it isn't recorded. The shift can also miss much of a degenerate level's lowering, which matters most in small radicals of heavy metals. Adiabatic values and thresholds are for 0 K, with the same unscaled zero-point energies. Vertical ones have none. An affinity is positive where the anion lies below the neutral.", "neutrals_whose_search_was_refined_in_PBE0-D3(BJ)_in_dft": ["CO"]}, "checks_against_measurements": ["On 24 measured vertical ionisation energies of transition metals' compounds (d⁰ and d¹⁰ halides and oxides, metallocenes and two carbonyls), ωB97M-V is off by a mean of 0.22 eV (2.3%), which passes the limit of 5% that was set beforehand, as do its trends. It had no case like this one, so this counts as unchecked.", "On 23 measured adiabatic ionisation energies of transition metals' compounds (small oxides, carbonyls, Cp compounds and three monofluorides), ωB97M-V is off by a mean of 0.22 eV (2.9%), which passes the limit of 5% that was set beforehand, as do its trends. It had no case like this one, so this counts as unchecked.", "On 36 measured adiabatic electron affinities of transition metals' compounds (mostly oxides and carbonyls, with only two halides), ωB97M-V is off by a mean of 0.20 eV (9.8%), which passes the limit of 12% that was set beforehand, as do its trends. It had no case like this one, so this counts as unchecked.", "On 14 measured vertical detachment energies (two thirds of them of metal halides' closed-shell anions), ωB97M-V is off by a mean of 0.13 eV (2.7%), but that is too few to judge. It gave no value for 1 more. Its mean signed error is -2.0%, and its largest is 0.22 eV. Its differences between related molecules are 17% off, and 5 of the 5 that are clearly not zero have the right sign. The other methods' mean errors are PBE0-D3(BJ) 11.1% on 14, r²SCAN-D4 15.0% on 14, B2GP-PLYP-D3(BJ) 5.4% on 14, CCSD(T) 1.2% on 14.", "On 16 measured thresholds of dissociative ionisation (of halomethanes, three hydrides and three carbonyls), ωB97M-V is off by a mean of 0.25 eV (2.1%), which passes the limit of 3% that was set beforehand, as do its trends. It had no case like this one, so this counts as unchecked.", "Vertical affinities and the other thresholds have no check of their own."], "check_of_the_search": "120 of these molecules, of up to 25 atoms, were drawn at random and calculated again from other starts, with twice the search. Of 63 main-group ones, 59 kept their ionisation energies and adiabatic affinity within 0.05 eV (about 0.5% of an ionisation energy), and in 1 a value changed by over 0.2 eV or only one search found the ion. Of 57 with a transition metal, 54 kept their ionisation energies and adiabatic affinity within 0.05 eV (about 0.5% of an ionisation energy), and in none a value changed by over 0.2 eV or only one search found the ion.", "check_in_a_second_code": "Psi4 1.11 repeated ωB97M-V's single points for 56 small molecules drawn at random, from its own first guess and with no search for the electronic state. Of 99 adiabatic ionisation energies and affinities, 88 agree within 0.02 eV (about 0.2% of an ionisation energy, or 1% of an affinity), and 9 differ by over 0.1 eV. In 8 of those Psi4's total energies are the higher, as they would be if it stopped in a higher state. The median difference is 0.3 meV. ", "doubts": ["Some of these results are doubtful; see the notes after them."], "ionisation": {"vertical_ionisation_energy": {"eV": {"ωB97M-V": 8.67, "PBE0-D3(BJ)": 8.63, "r²SCAN-D4": 8.56, "B2GP-PLYP-D3(BJ)": 8.66}, "agreement": "They agree on its sign, and span 0.11 eV (1% of ωB97M-V's).", "of_which_eV": {"spin–orbit": -0.01}}, "adiabatic_ionisation_energy": {"eV": {"ωB97M-V": 8.01, "PBE0-D3(BJ)": 8.29, "r²SCAN-D4": 8.36, "B2GP-PLYP-D3(BJ)": 8.21}, "agreement": "They agree on its sign, and span 0.35 eV (4% of ωB97M-V's).", "of_which_eV": {"zero-point": -0.03, "spin–orbit": -0.02}}, "the_ion's_relaxation_from_the_neutral's_structure_in_ωB97M-V_eV": -0.62, "the_orbital_that_is_emptied_in_ωB97M-V": {"percent_on": {"Mo 4d": 52, "Br 4p": 28, "O 2p": 11, "C 2p": 6}, "rms_radius_Å": 2.0, "without_that_electron_it_is_a": "doublet"}}, "attachment": {"vertical_electron_affinity": {"eV": {"ωB97M-V": 2.42, "PBE0-D3(BJ)": 2.5, "r²SCAN-D4": 2.47, "B2GP-PLYP-D3(BJ)": 2.5}, "agreement": "They agree on its sign, and span 0.08 eV (3% of ωB97M-V's).", "of_which_eV": {"spin–orbit": 0.0}}, "adiabatic_electron_affinity": {"eV": {"ωB97M-V": 3.21, "PBE0-D3(BJ)": 3.3, "r²SCAN-D4": 3.36, "B2GP-PLYP-D3(BJ)": 3.33}, "agreement": "They agree on its sign, and span 0.15 eV (5% of ωB97M-V's).", "of_which_eV": {"zero-point": 0.02, "spin–orbit": 0.0}}, "anion's_vertical_detachment_energy": {"eV": {"ωB97M-V": 3.85, "PBE0-D3(BJ)": 3.85, "r²SCAN-D4": 3.78, "B2GP-PLYP-D3(BJ)": 3.98}, "agreement": "They agree on its sign, and span 0.20 eV (5% of ωB97M-V's).", "of_which_eV": {"spin–orbit": -0.02}}, "the_ion's_relaxation_from_the_neutral's_structure_in_ωB97M-V_eV": -0.77, "the_extra_electron's_orbital_in_the_relaxed_anion_in_ωB97M-V": {"percent_on": {"Mo 4d": 52, "Br 4p": 24, "O 2p": 11, "C 2p": 9}, "rms_radius_Å": 2.0, "note": "One of the two states is a broken-symmetry singlet, which can make this orbital too local.", "without_that_electron_it_is_a": "singlet"}}, "breaking": {"a_threshold_is": "The least energy that an electron has to bring, for two parts at rest in their lowest forms. An ion can appear later than that, since no barrier or rate of breaking is calculated, and attachment happens only at the molecule's resonances, which aren't calculated either. A negative threshold means that the step gives out energy. To break a bond into neutrals or an ion pair, an electron usually has to excite the molecule first, which can take several eV more than the energy given. Only the breaks that are listed were calculated, and another, such as one within a ligand or the loss of H2 or HX, may need less.", "breaks": [{"parts": [{"species": "MoBr(CO)3", "name": "bromotricarbonylmolybdenum", "spins": {"MoBr(CO)3": "doublet", "MoBr(CO)3⁺": "triplet", "MoBr(CO)3⁻": "singlet"}, "in_ωB97M-V_eV": {"adiabatic ionisation energy": 8.11, "adiabatic electron affinity": 3.26}}, {"species": "Br", "name": "bromine atom", "spins": {"Br": "doublet", "Br⁺": "triplet", "Br⁻": "singlet"}, "in_ωB97M-V_eV": {"adiabatic ionisation energy": 11.71, "adiabatic electron affinity": 3.23}}], "thresholds": [{"bond dissociation energy at 0 K": "MoBr2(CO)3 → MoBr(CO)3 + Br", "eV": {"ωB97M-V": 2.47, "PBE0-D3(BJ)": 2.58, "r²SCAN-D4": 2.63, "B2GP-PLYP-D3(BJ)": 2.63}, "agreement": "They agree on its sign, and span 0.16 eV (6% of ωB97M-V's).", "of_which_eV": {"zero-point": -0.04, "spin–orbit": -0.15}}, {"dissociative ionisation": "e⁻ + MoBr2(CO)3 → MoBr(CO)3⁺ + Br + 2 e⁻", "eV": {"ωB97M-V": 10.59, "PBE0-D3(BJ)": 10.94, "r²SCAN-D4": 11.09, "B2GP-PLYP-D3(BJ)": 11.07}, "agreement": "They agree on its sign, and span 0.50 eV (5% of ωB97M-V's).", "of_which_eV": {"zero-point": -0.06, "spin–orbit": -0.15}, "dissociation_energy_of_MoBr2(CO)3⁺_into_these_in_ωB97M-V_eV": 2.58}, {"dissociative ionisation": "e⁻ + MoBr2(CO)3 → MoBr(CO)3 + Br⁺ + 2 e⁻", "eV": {"ωB97M-V": 14.18, "PBE0-D3(BJ)": 14.33, "r²SCAN-D4": 14.44, "B2GP-PLYP-D3(BJ)": 14.3}, "agreement": "They agree on its sign, and span 0.26 eV (2% of ωB97M-V's).", "of_which_eV": {"zero-point": -0.04, "spin–orbit": -0.2}, "dissociation_energy_of_MoBr2(CO)3⁺_into_these_in_ωB97M-V_eV": 6.18}, {"dissociative attachment": "e⁻ + MoBr2(CO)3 → MoBr(CO)3⁻ + Br", "eV": {"ωB97M-V": -0.78, "PBE0-D3(BJ)": -0.9, "r²SCAN-D4": -0.91, "B2GP-PLYP-D3(BJ)": -1.09}, "agreement": "They agree on its sign, and span 0.31 eV (40% of ωB97M-V's).", "of_which_eV": {"zero-point": -0.03, "spin–orbit": -0.14}, "dissociation_energy_of_MoBr2(CO)3⁻_into_these_in_ωB97M-V_eV": 2.43}, {"dissociative attachment": "e⁻ + MoBr2(CO)3 → MoBr(CO)3 + Br⁻", "eV": {"ωB97M-V": -0.76, "PBE0-D3(BJ)": -0.68, "r²SCAN-D4": -0.7, "B2GP-PLYP-D3(BJ)": -0.61}, "agreement": "They agree on its sign, and span 0.15 eV (20% of ωB97M-V's).", "of_which_eV": {"zero-point": -0.04, "spin–orbit": 0.01}, "dissociation_energy_of_MoBr2(CO)3⁻_into_these_in_ωB97M-V_eV": 2.46}, {"ion pair": "e⁻ + MoBr2(CO)3 → MoBr(CO)3⁺ + Br⁻ + e⁻", "eV": {"ωB97M-V": 7.36, "PBE0-D3(BJ)": 7.68, "r²SCAN-D4": 7.76, "B2GP-PLYP-D3(BJ)": 7.84}, "agreement": "They agree on its sign, and span 0.48 eV (7% of ωB97M-V's).", "of_which_eV": {"zero-point": -0.06, "spin–orbit": 0.0}}]}, {"parts": [{"species": "MoBr2(CO)2", "name": "dibromodicarbonylmolybdenum", "spins": {"MoBr2(CO)2": "triplet", "MoBr2(CO)2⁺": "doublet", "MoBr2(CO)2⁻": "doublet"}, "in_ωB97M-V_eV": {"adiabatic ionisation energy": 8.25, "adiabatic electron affinity": 2.86}}, {"species": "CO", "name": "carbon monoxide", "spins": {"CO": "singlet", "CO⁺": "doublet"}, "in_ωB97M-V_eV": {"adiabatic ionisation energy": 14.21}, "notes": ["No form of CO⁻ was found that holds its electron and lies less than 1 eV above CO, in ωB97X-D3(BJ) and without zero-point energy."]}], "thresholds": [{"bond dissociation energy at 0 K": "MoBr2(CO)3 → MoBr2(CO)2 + CO", "eV": {"ωB97M-V": 0.82, "PBE0-D3(BJ)": 1.11, "r²SCAN-D4": 1.13, "B2GP-PLYP-D3(BJ)": 1.19}, "agreement": "They agree on its sign, and span 0.37 eV (45% of ωB97M-V's).", "of_which_eV": {"zero-point": -0.11, "spin–orbit": 0.0}}, {"dissociative ionisation": "e⁻ + MoBr2(CO)3 → MoBr2(CO)2⁺ + CO + 2 e⁻", "eV": {"ωB97M-V": 9.08, "PBE0-D3(BJ)": 9.45, "r²SCAN-D4": 9.47, "B2GP-PLYP-D3(BJ)": 9.38}, "agreement": "They agree on its sign, and span 0.39 eV (4% of ωB97M-V's).", "of_which_eV": {"zero-point": -0.11, "spin–orbit": -0.01}, "dissociation_energy_of_MoBr2(CO)3⁺_into_these_in_ωB97M-V_eV": 1.07}, {"dissociative ionisation": "e⁻ + MoBr2(CO)3 → MoBr2(CO)2 + CO⁺ + 2 e⁻", "eV": {"ωB97M-V": 15.04, "PBE0-D3(BJ)": 15.08, "r²SCAN-D4": 14.97, "B2GP-PLYP-D3(BJ)": 15.22}, "agreement": "They agree on its sign, and span 0.25 eV (2% of ωB97M-V's).", "of_which_eV": {"zero-point": -0.11, "spin–orbit": 0.0}, "dissociation_energy_of_MoBr2(CO)3⁺_into_these_in_ωB97M-V_eV": 7.03}, {"dissociative attachment": "e⁻ + MoBr2(CO)3 → MoBr2(CO)2⁻ + CO", "eV": {"ωB97M-V": -2.03, "PBE0-D3(BJ)": -1.81, "r²SCAN-D4": -1.77, "B2GP-PLYP-D3(BJ)": -1.93}, "agreement": "They agree on its sign, and span 0.26 eV (13% of ωB97M-V's).", "of_which_eV": {"zero-point": -0.12, "spin–orbit": 0.01}, "dissociation_energy_of_MoBr2(CO)3⁻_into_these_in_ωB97M-V_eV": 1.18}, {"ion pair": "e⁻ + MoBr2(CO)3 → MoBr2(CO)2⁻ + CO⁺ + e⁻", "eV": {"ωB97M-V": 12.18, "PBE0-D3(BJ)": 12.17, "r²SCAN-D4": 12.06, "B2GP-PLYP-D3(BJ)": 12.1}, "agreement": "They agree on its sign, and span 0.12 eV (1% of ωB97M-V's).", "of_which_eV": {"zero-point": -0.11, "spin–orbit": 0.01}}]}], "notes": ["In ωB97M-V the lowest dissociative ionisation here is e⁻ + MoBr2(CO)3 → MoBr2(CO)2⁺ + CO + 2 e⁻, at 9.08 eV. It's the lowest in the other methods too.", "In ωB97M-V the lowest dissociative attachment here is e⁻ + MoBr2(CO)3 → MoBr2(CO)2⁻ + CO, at -2.03 eV. It's the lowest in the other methods too."]}, "structures": [{"species": "MoBr2(CO)3", "spin": "singlet", "spins_relaxed": ["singlet", "triplet", "quintet"], "electronic_energies_of_other_low_spins_over_this_one_eV": {"triplet": {"ωB97M-V": -0.08, "PBE0-D3(BJ)": 0.08, "r²SCAN-D4": 0.13, "B2GP-PLYP-D3(BJ)": 0.21}}, "starts_relaxed": {"by the learned potential": 42, "by DFT": 6}, "in_ωB97X-D3(BJ)": {"parts": [{"part": "Mo", "count": 1, "Hirshfeld_charge_e": 0.41}, {"part": "Br", "count": 1, "distances_Å": {"Mo–Br": 2.473}, "Hirshfeld_charge_e": -0.2}, {"part": "Br", "count": 1, "distances_Å": {"Mo–Br": 2.427}, "Hirshfeld_charge_e": -0.17}, {"part": "CO", "count": 1, "distances_Å": {"Mo–C": 2.0}, "Hirshfeld_charge_e": -0.02}, {"part": "CO", "count": 2, "distances_Å": {"Mo–C": 1.979}, "Hirshfeld_charge_e": -0.01}], "angles_degrees": {"Br–Mo–Br": [124], "Br–Mo–C": [84, 85, 124, 125, 152], "C–Mo–C": [77, 101]}, "zero_point_energy_eV": 0.739, "atoms_Å": "Mo 0.000 0.000 0.000; Br 1.425 0.309 -1.997; Br -2.426 -0.067 -0.046; C -0.251 -0.270 1.966; O -0.346 -0.423 3.088; C 1.166 -1.553 0.378; O 1.793 -2.478 0.582; C 1.065 1.474 0.779; O 1.631 2.354 1.220"}}, {"species": "MoBr2(CO)3⁺", "spin": "doublet", "⟨S²⟩_in_ωB97M-V": 0.76, "spins_relaxed": ["doublet", "quartet"], "electronic_energies_of_other_low_spins_over_this_one_eV": {"quartet": {"ωB97M-V": 0.32, "PBE0-D3(BJ)": 0.36, "r²SCAN-D4": 0.4, "B2GP-PLYP-D3(BJ)": 0.51}}, "starts_relaxed": {"by the learned potential": 38, "by DFT": 6}, "in_ωB97X-D3(BJ)": {"parts": [{"part": "Mo", "count": 1, "Hirshfeld_charge_e": 0.51, "Hirshfeld_spin": 0.71}, {"part": "Br", "count": 2, "distances_Å": {"Mo–Br": 2.353}, "Hirshfeld_charge_e": 0.02, "Hirshfeld_spin": 0.11}, {"part": "CO", "count": 2, "distances_Å": {"Mo–C": 2.141}, "Hirshfeld_charge_e": 0.14, "Hirshfeld_spin": 0.03}, {"part": "CO", "count": 1, "distances_Å": {"Mo–C": 2.09}, "Hirshfeld_charge_e": 0.18, "Hirshfeld_spin": -0.01}], "angles_degrees": {"Br–Mo–Br": [136], "Br–Mo–C": [89, 112], "C–Mo–C": [93, 174]}, "zero_point_energy_eV": 0.709, "atoms_Å": "Mo 0.000 0.000 0.000; Br 1.971 0.256 -1.259; Br -2.278 0.487 -0.329; C 0.273 1.984 0.757; O 0.411 3.031 1.126; C -0.311 -1.888 -0.954; O -0.479 -2.863 -1.478; C 0.358 -0.882 1.861; O 0.549 -1.355 2.859"}}, {"species": "MoBr2(CO)3⁻", "spin": "doublet", "⟨S²⟩_in_ωB97M-V": 0.75, "spins_relaxed": ["doublet", "quartet"], "starts_relaxed": {"by the learned potential": 42, "by DFT": 5}, "in_ωB97X-D3(BJ)": {"parts": [{"part": "Mo", "count": 1, "Hirshfeld_charge_e": 0.29, "Hirshfeld_spin": 0.55}, {"part": "Br", "count": 1, "distances_Å": {"Mo–Br": 2.549}, "Hirshfeld_charge_e": -0.37, "Hirshfeld_spin": 0.08}, {"part": "Br", "count": 1, "distances_Å": {"Mo–Br": 2.564}, "Hirshfeld_charge_e": -0.4, "Hirshfeld_spin": 0.08}, {"part": "CO", "count": 1, "distances_Å": {"Mo–C": 1.925}, "Hirshfeld_charge_e": -0.19, "Hirshfeld_spin": 0.07}, {"part": "CO", "count": 1, "distances_Å": {"Mo–C": 1.963}, "Hirshfeld_charge_e": -0.16, "Hirshfeld_spin": 0.14}, {"part": "CO", "count": 1, "distances_Å": {"Mo–C": 1.976}, "Hirshfeld_charge_e": -0.17, "Hirshfeld_spin": 0.07}], "angles_degrees": {"Br–Mo–Br": [97], "Br–Mo–C": [87, 93, 99, 121, 143, 176], "C–Mo–C": [81, 82, 92]}, "zero_point_energy_eV": 0.718, "atoms_Å": "Mo 0.000 0.000 0.000; Br -2.034 -0.400 -1.484; Br -1.284 0.177 2.213; C 1.209 -1.429 0.450; O 1.917 -2.311 0.685; C 1.305 1.372 0.518; O 2.058 2.205 0.769; C 1.082 -0.026 -1.653; O 1.775 -0.053 -2.572"}}], "notes_on_the_results": {"doubts": ["ωB97M-V lies 0.35 eV outside the other functionals' range for e⁻ + MoBr2(CO)3 → MoBr(CO)3⁺ + Br + 2 e⁻ (and over 0.3 eV for 2 more thresholds), so the main value is unsure. In smaller compounds of transition metals where it did so, CCSD(T) usually lay towards the others.", "The methods disagree on the spin of MoBr2(CO)3: the triplet is lower in ωB97M-V, by up to 0.08 eV. The relaxed MoBr2(CO)3 is taken as the singlet in every method.", "In ωB97M-V, MoBr2(CO)3 at the anion's structure is a mixture of spins (⟨S²⟩ is 0.27, against 0.00 for a pure singlet), and no energy is corrected for that."]}, "run_times": ["search over shapes, conformers and spins, with the learned potential OrbMol-v2, 3 runs (7 to 9 atoms): 24 to 34 s each on 4 vCPUs (AMD EPYC, Intel Xeon).", "ωB97X-D3(BJ) relaxations of a neutral species, with its vibrations, and its single points in four functionals and with spin–orbit coupling, and its ions at that structure, its Hartree–Fock orbitals and its dipole in small fields, in PySCF, 3 runs (7 to 9 atoms): 3,218 to 3,928 s each on 8 vCPUs (AMD EPYC, Intel Xeon).", "search over the ions' shapes, conformers and spins, with the learned potential OrbMol-v2, 3 runs (7 to 9 atoms): 31 to 63 s each on 4 vCPUs (AMD EPYC, Intel Xeon).", "ωB97X-D3(BJ) relaxations of a cation, with its vibrations, and its single points in four functionals and with spin–orbit coupling, in PySCF, 3 runs (7 to 9 atoms): 3,511 to 6,838 s each on 8 vCPUs (AMD EPYC).", "ωB97X-D3(BJ) relaxations of an anion, with its vibrations, and its single points in four functionals and with spin–orbit coupling, in PySCF, 3 runs (7 to 9 atoms): 2,413 to 6,241 s each on 8 vCPUs (AMD EPYC).", "ωB97X-D3(BJ) relaxations of a neutral species, with its vibrations, and its single points in four functionals and with spin–orbit coupling, and its ions at that structure, its Hartree–Fock orbitals and its dipole in small fields, in PySCF, 2 runs (1 to 2 atoms): 18 to 21 s each on 4 vCPUs (AMD EPYC).", "ωB97X-D3(BJ) relaxations of a cation, with its vibrations, and its single points in four functionals and with spin–orbit coupling, in PySCF, 2 runs (1 to 2 atoms): 17 to 26 s each on 4 vCPUs (AMD EPYC).", "ωB97X-D3(BJ) relaxations of an anion, with its vibrations, and its single points in four functionals and with spin–orbit coupling, in PySCF (1 atoms): 22 s on 4 vCPUs (AMD EPYC).", "ωB97X-D3(BJ) relaxations of an anion, in PySCF (2 atoms): 14 s on 4 vCPUs (AMD EPYC).", "a repeat of two charges' ωB97M-V single points, for the orbital between them, in PySCF (9 atoms): 380 s on 8 vCPUs (Intel Xeon)."]}